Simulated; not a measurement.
{"formula": "SrCaZnGe", "space_group": "F-43m", "property": "plasma frequency and Fermi velocity", "method": {"name": "r²SCAN", "program": "The DFT code and BoltzTraP2 26.3.1", "known_error": "In our tests on 28 metals, its plasma frequencies missed the measured ones by 13% in the median and were mostly too high, most of all in the magnets Fe and FeSn, at 1.7 and 2.6 times the measured."}, "notes": ["BoltzTraP2 interpolated the bands from 1140 irreducible k-points. The sums over the Fermi surface are at 300 K, without spin–orbit coupling. The plasma frequency is Drude's, unscreened. All electrons are taken to have one mean free path λ, which isn't calculated. Correlations that make electrons heavier are left out."], "caution": "Some of these results are doubtful; see the notes after them.", "structure": {"cell": {"a": 7.479}, "sites": [["Sr", "4a", 0, 0, 0], ["Ca", "4b", 0.5, 0.5, 0.5], ["Zn", "4c", 0.25, 0.25, 0.25], ["Ge", "4d", 0.75, 0.75, 0.75]], "relaxed_in": "r²SCAN", "starting_structure": "a calculated one from the Alexandria database"}, "values": {"plasma_frequency_eV": 0.81, "rms_fermi_velocity_1e5_m_per_s": 3.76, "resistivity_times_mean_free_path_1e-16_ohm_m2": 325}, "ground_state": {"method": "r²SCAN", "program": "dft", "energy_above_hull_meV_per_atom": 136, "magnetic_order": "none"}, "notes_on_the_results": {"notes": ["On their own k-mesh, these sums have 0.046 states per eV and atom at the Fermi level.", "In this method it has few carriers, whose number rests on a slight overlap of the bands, so these figures are only rough.", "The remaining notes are on the crystal's structure and ground state.", "The ground state's bands, in r²SCAN, touch or overlap only slightly, and that functional can close a real gap."]}, "run_times": {"this_property": ["r²SCAN single point with band energies, 8 runs (4 atoms, 432 k-points): from 5 s (bands at 35 k-points) to 20 s (bands at 320 k-points) on 4 vCPUs, summing to 2.0 min.", "r²SCAN single point with band energies (4 atoms, 432 k-points, bands at 1,140 k-points): 15 s on 16 vCPUs (AMD EPYC).", "BoltzTraP2, band interpolation and Boltzmann transport, 5 runs (4 atoms): from 7 s (4 bands, 35 irreducible k-points) to 27 s (4 bands, 1,140 irreducible k-points) on 4 vCPUs (AMD EPYC), summing to 59 s.", "Together these used 16 vCPU-minutes."]}}